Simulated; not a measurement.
{"formula": "EuRu4P12", "space_group": "Im-3", "property": "electric field gradients and quadrupole couplings", "method": {"name": "r²SCAN", "program": "dft", "known_error": "In our tests on 74 crystals, none a known magnet or with a U, 83 quadrupole couplings lay typically 10% from the measured ones, but small ones can be far off, and in four salts with nearly degenerate d orbitals Fe's Mössbauer splittings were mostly 1.6 to 3 times too large."}, "notes": ["The gradients are for atoms at rest. Vzz is the tensor's principal value of largest size. A coupling is the size of eQVzz/h, for the isotope's tabulated quadrupole moment Q (Stone, IAEA, INDC(NDS)-0833, 2021).", "Spin–orbit coupling is left out, which can move the gradients at and beside Eu. In our tests it moved some heavy elements' by next to nothing, and Bi's in Bi₂Se₃ by over half.", "The gradients are those of the magnetic state, whose order, uneven filling of the orbitals or slight distortion can give a site a gradient or an asymmetry that the structure's symmetry forbids. Where it makes a site's atoms differ, the largest is given. An NQR line leaves out the hyperfine field of that order, which would split it.", "The remaining notes are on the crystal's structure and ground state.", "r²SCAN puts Eu's filled 4f levels too high, which narrows the gap of a compound of divalent Eu or closes it, and its volume can be 5% too small.", "r²SCAN can choose the wrong magnetic order in a metal."], "caution": "Some of these results are doubtful; see the notes after them.", "structure": {"cell": {"a": 8.068}, "sites": [["Eu", "2a", 0, 0, 0], ["Ru", "8c", 0.25, 0.25, 0.25], ["P", "24g", 0, 0.1432, 0.3587]], "relaxed_in": "r²SCAN", "starting_structure": "a calculated one from the Materials Project"}, "values": {"sites": {"Eu": {"Vzz_1e21_V_per_m2": 0.0}, "Ru": {"Vzz_1e21_V_per_m2": 8.66, "asymmetry": 0.0, "Vzz_axis": "along ⟨111⟩", "isotope": "101Ru", "quadrupole_coupling_size_MHz": 96.3, "highest_NQR_line_MHz": 28.9}, "P": {"Vzz_1e21_V_per_m2": -5.05, "asymmetry": 0.72}}}, "ground_state": {"method": "r²SCAN", "program": "dft", "energy_above_hull_meV_per_atom": 0, "magnetic_order": "ferromagnetic"}, "notes_on_the_results": {"notes": ["Among the atoms of Ru, Vzz lies along 4 different directions.", "By Löwdin's projections, Ru's d orbitals hold 7.48 electrons, and dxy + dx²−y² − (dxz + dyz)/2 − dz² is −0.05, with z along the axis of Vzz. These counts move charge from anions to cations, so they compare only between sites with like neighbours, and to about 0.03 electron. A positive imbalance makes Vzz more positive, but uneven p orbitals, which aren't counted, often outweigh it.", "At P, a coarser mesh of k-points may change the gradient by up to a quarter, or by 0.04 × 10²¹ V/m² where it is small."]}, "run_times": {"this_property": ["r²SCAN single point with electric field gradients, 2 runs (17 atoms, spin-polarised): 12 s (7×7×7 k-mesh) and 23 s (9×9×9 k-mesh) on 16 vCPUs (AMD EPYC).", "r²SCAN single point (17 atoms, 8×8×8 k-mesh, spin-polarised): 28 s on 16 vCPUs (AMD EPYC).", "Together these used 17 vCPU-minutes."]}}